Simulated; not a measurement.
{"film": "amorphous In–W oxide (In:W = 5:1)", "defect": "an oxygen vacancy", "series": "Oxygen vacancies in amorphous In–W oxide (In:W = 5:1), from site to site", "method": "Plane-wave PAW DFT in our DFT code, at the one k-point (¼, ¼, ¼) and at the film's own fixed lattice. r²SCAN found the structures, with the middle of a smooth cutoff at 330 eV in the searches and then at 540 eV. HSE06, DD-PBE0 and HISS are single points at those structures, at 510 eV. DD-PBE0 has 1/ε∞ = 0.258 of exact exchange, by the film's calculated ε∞, and HISS is a double range-separated hybrid. An even number of electrons was relaxed without spin, and then tested for a lower magnetic state in r²SCAN, but in the hybrids' single points only at saddles with a narrow gap, and where W has about a fifth or more of r²SCAN's highest filled level. \"HSE06, relaxed\" is no single point, but has each structure converged again in HSE06. At each charge DFT relaxed starting structures about the site, and for a full shell that stayed there a learned potential proposed more. The lowest form at the site was taken, which needn't be the lowest in the cell. Where hops were searched, it then settled, step by step, into any lower minimum that it reaches with its electrons kept, either over less than 0.2 eV or, if that minimum is no hop away, by a way no higher than its lowest hop. Values are for the settled form unless they say otherwise. No search was made for single electrons on one or two W ions, which r²SCAN may not hold. A vacancy lies at that O site of the perfect film which is left over when all O are matched to those by the least movement, so it can move while trapped electrons stay on some of the same metals. An ionised one often settles at another site, and its main level then includes that move. Annealing, which wasn't done, would let an ionised one find lower sites and the glass close up further about it, and so raise its levels. Where no other start held two electrons, some moved metals or an O by 1 to 3 Å to make room for them, and how fast such a form arises is unknown. A formation energy has the Fermi level at the conduction edge, counts O from ½O₂ and H from ½H₂ at rest, and has Kumagai and Oba's correction for a charge's images. A level (q/q′) is the Fermi level at which those charges tie. Levels are counted from the same method's conduction edge in the perfect cell, with its atoms at rest, so a negative one is in the gap and a positive one in the band. That edge is at Γ, from a 2×2×2 mesh. Electrons that spread over more than a quarter of the atoms are the band's, and give no value. Atoms' shares and charges, lengths and harmonic wavenumbers are r²SCAN's. A free energy adds the ideal gas and three modes for each atom that comes or goes, and no other change in the film's vibrations or edges. To see whether the glass itself had relaxed, each full shell's form was undone, with any missing O put back in the best of up to 25 holes. A form one hop away wasn't, and may include such a gain. It's the end of one of the lowest few hops, and others may end lower. A metal counts as bonded to O and to H within 2.65 and 2.45 Å for In and 2.55 and 2.25 Å for W. A bond to O is broken or made if it passes that by 0.15 Å on both sides. Coordinates are in Å from the O, the vacant site, the H or the middle of two H.", "film's_making": "The film is modelled by 6 cubic and periodic cells of 165 atoms, with no surface and no hydrogen of their own. They're fully oxidised (In at +3, W at +6), so no cation dopes them, and they have no carriers. A learned potential cooled each from a melt, at 30 K/ps from 1,900 to 700 K, at no pressure. Its cations began mixed at random, and cells so small can't show whether they would separate. r²SCAN relaxed the cells to zero pressure, though a cube keeps a shear stress, mostly of 1 to 2 GPa, and aged them: it put a vacancy (neutral, and +2) or a proton at each O, or a hydride beside each metal atom, relaxed, undid that and relaxed again, and kept forms that were over 0.04 eV lower with no O–O or metal–metal bond. A wider search can still find lower ones. A sputtered or ALD film isn't made so, and its structure may differ.", "known_errors": "A random sample of defects was repeated, across some tens of amorphous oxides of In or Sn with various other cations. At the same structures, 34 r²SCAN levels differed in VASP by 0.03 eV, and 70 formation energies by 0.05 (root mean squares; 2 and 4% of the gap). From each method's conduction edge, 136 levels lay on average 0.53 eV higher in r²SCAN than in the RPA with G₀W₀'s edge, and 0.38 higher in HSE06 (20 and 14% of G₀W₀'s gap). DD-PBE0's and HISS's differed from the RPA's by 2 and 4% of it (root mean squares), though their gaps are 19 and 23% wider. None of those was a one-electron level, or that of a hydroxyl's own search. The following tests are of the same methods in amorphous In–Ga–Zn oxides, and not in this film. At 34 sites r²SCAN's search was repeated with twice the effort and another seed. Of their 60 forms, 49 kept their energy within 0.05 eV. Seven came out lower, by up to 0.4 eV (about 30% of r²SCAN's gap), and four higher, by up to 0.75. Forms in five compositions were relaxed again in cells eight times as large, in r²SCAN at the lower cutoff and with no new search. Some bare vacancies then gave their electrons to the band, and fell by 0.4 to 1.5 eV (30% of r²SCAN's gap or more), so the small cell can hold forms that a film wouldn't. They were all three neutral ones whose filled level lay within 0.3 eV of the conduction edge, three of 13 from there to 0.7, and seven of nine at +1 within 0.6, but none of 13 deeper forms. With electrons kept at the defect, 39 levels moved by 0.05 eV (root mean square; 4% of that gap), and 81 formation energies by 0.06, but 20 others, in which more than five atoms move over 0.5 Å, by 0.18 (15%). Where the ionised vacancy barely stays at its site, how far it settles depends on the search. ", "lab_check": "Nothing that this method gives for defects in this film has been checked against measurements. Against six measured amorphous oxides with Sn or Mg, HSE06's gaps were on average 31% too narrow, and HISS's and DD-PBE0's 12 and 15% off (root mean squares). What follows is of the same method in oxides of In, Ga and Zn alone. We found no measured thermodynamic level or formation energy of this defect in an amorphous film, so those and their trends with composition are unchecked. In crystalline ZnO, each method makes the vacancy deep, with no stable +1 charge, as is observed. Its filled level's depth there was 32% (1.0 eV) less than its absorption peak's energy in HSE06, which misses our bar of 0.8 eV, and 9 to 11% less in DD-PBE0 and HISS. With no bar set, 53 neutral vacancies' filled levels in amorphous InGaZnO₄ were compared with the mean optical depths of states in two sorts of transistor, which were put down to vacancies only by comparison with DFT. On average HSE06's were 17 and 31% too shallow, DD-PBE0's 36 and 13% too deep, and HISS's within 15%. HSE06's gap of amorphous InGaZnO₄ is 21% under measured ones, and DD-PBE0's and HISS's are 8 to 9% over.", "cell": {"atoms": "In50 W10 O105", "side_Å": 13.28, "film's_density_g/cm³": 6.73}, "site": "cell 2, site 163 (In3), an O that was chosen at random, apart from its cell's others", "that_O_in_the_perfect_film": {"its_metals_(and_how_many_O_each_has)": "In at 2.11 Å (5 O), In at 2.14 Å (6 O), In at 2.14 Å (5 O)", "Bader_charge_e": -1.28, "electron's_potential_energy_over_the_mean_at_O_eV": 0.53, "atoms_within_3.5_Å_xyz": "O 0.00 0.00 0.00; In -0.89 0.02 1.91; In -1.77 0.60 -1.05; In 1.17 1.77 -0.28; O -0.33 -0.63 -2.52; In 0.14 -2.36 -1.43; O -2.65 -0.45 0.79; O -1.33 2.13 1.29; O 0.87 -0.91 2.57; O 2.79 0.55 0.39; O -0.52 2.14 -1.86; In 2.30 -1.32 1.15; O 1.80 -2.72 -0.31; O 2.25 1.54 -2.14"}, "cell's_gap_eV": {"r²SCAN": 1.9, "HSE06": 2.92, "DD-PBE0": 3.71, "HISS": 3.85, "HSE06, relaxed": 2.99}, "calculated_static_permittivity_in_the_correction": 15.1, "charges": [{"charge": "+2", "starting_structures": "26, of which 1 went to another place or bonding", "has_settled_at_another_O_site": {"its_metals_(and_how_many_O_each_has)": "In at 2.09 Å (6 O), In at 2.19 Å (5 O), In at 2.25 Å (5 O)", "Bader_charge_e": -1.29, "electron's_potential_energy_over_the_mean_at_O_eV": 0.4}, "from_the_chosen_site_Å": 2.82, "film's_change": {"furthest_move": "O by 1.45 Å", "move_over_0.5_Å": "1 O and 3 In", "bonds_broken": "4 In–O", "bonds_made": "5 In–O"}, "atoms_within_3.5_Å_xyz": "O 0.79 -1.00 -0.71; In 0.40 -2.45 0.68; In -0.55 -1.36 -2.29; In 1.49 2.19 1.11; In 2.51 -0.22 -1.51; O -1.35 -2.57 -0.51; O 0.16 -1.50 2.56; O 2.69 1.48 -0.41; O -0.15 3.10 0.18; O 0.09 1.70 2.74; O 0.75 0.10 -3.19; In -2.97 1.15 -0.94; O -2.47 -0.32 -2.42", "formation_energy_eV": {"r²SCAN": 3.09, "HSE06": 3.07, "DD-PBE0": 3.79, "HISS": 3.81, "HSE06, relaxed": 3.15}, "of_which_the_images'_correction_in_r²SCAN_eV": 0.32, "formation_energy_at_the_chosen_site,_before_it_settles_eV": {"r²SCAN": 3.29, "HSE06": 3.47, "DD-PBE0": 4.2, "HISS": 4.46, "HSE06, relaxed": 3.56}}, {"charge": "+1", "starting_structures": "3, of which 3 gave electrons to the conduction band", "no_form": "r²SCAN found none here, and the hybrids weren't tried."}, {"charge": "0", "starting_structures": "36, of which 5 gave electrons to the conduction band", "trapped_electrons": {"of_the_highest_filled_level": "In with 4 O has 14% (and gains 0.45 e), In with 4 O has 14% (and gains 0.47 e)", "closest_of_those_metals": "In–In at 3.04 Å, against 3.48 in the perfect film"}, "film's_change": {"furthest_move": "O by 0.36 Å"}, "atoms_within_3.5_Å_xyz": "In -0.72 0.28 1.76; In 1.09 1.77 -0.16; In -1.85 0.72 -1.07; O -0.33 -0.60 -2.27; O -2.52 -0.37 0.70; O 2.63 0.34 0.31; O 0.81 -1.01 2.38; O -0.56 2.18 -1.86; In 0.18 -2.54 -1.52; O -1.46 2.34 1.25; In 2.38 -1.53 1.17; O 1.82 -2.83 -0.35; O 2.20 1.60 -2.07", "trapped_electrons'_Kohn–Sham_level_eV": {"r²SCAN": -0.57, "HSE06": -1.0, "DD-PBE0": -1.7, "HISS": -1.32, "HSE06, relaxed": -1.23}, "formation_energy_eV": {"r²SCAN": 3.28, "HSE06": 2.94, "DD-PBE0": 2.99, "HISS": 3.33, "HSE06, relaxed": 2.94}}], "level_(+2/0)_from_the_conduction_edge_eV": {"r²SCAN": 0.09, "HSE06": -0.06, "DD-PBE0": -0.4, "HISS": -0.24, "HSE06, relaxed": -0.11}, "stable_charge_at_the_conduction_edge,_before_any_hop": {"r²SCAN": "+2", "HSE06": "0", "DD-PBE0": "0", "HISS": "0", "HSE06, relaxed": "0"}, "those_methods_agree_on_it": false, "levels_with_every_charge_at_the_chosen_site_eV": {"(+2/0)": {"r²SCAN": 0.0, "HSE06": -0.26, "DD-PBE0": -0.61, "HISS": -0.56, "HSE06, relaxed": -0.31}}, "notes": ["At charge 0, r²SCAN's search found a way under 0.2 eV high on which it gives electrons to the conduction band."], "note_on_the_runs": "A run of rough relaxations has up to four, with the time of all and the steps of the longest.", "run_times": ["rough r²SCAN relaxations of a search, in our DFT code, 30 runs (164 to 165 atoms): 80 to 2,179 s each on 4 vCPUs (AMD EPYC, Intel Xeon).", "relaxations with a learned potential, and not DFT, 2 runs (164 atoms): 6 to 8 s each on one shared H100.", "r²SCAN relaxation and single point, in our DFT code, 4 runs (164 to 165 atoms): 306 to 617 s each on 8 vCPUs (AMD EPYC, Intel Xeon).", "single points in HSE06, DD-PBE0, HISS, with the search for lower states, in our DFT code, 4 runs (164 to 165 atoms): 47 to 59 s each on one H100.", "HSE06 relaxation and single point, in our DFT code, 4 runs (164 to 165 atoms): 25 to 37 s each on one H100.", "the molecule O₂ in each method, in our DFT code (2 atoms): 322 s on 8 vCPUs (Intel Xeon).", "r²SCAN force constants by finite differences, in our DFT code (165 atoms): 442 s on 8 vCPUs (Intel Xeon).", "single points in r²SCAN, HSE06, DD-PBE0, HISS, with the search for lower states, in our DFT code (165 atoms): 144 s on one H100.", "single points in HSE06, with the search for lower states, in our DFT code (165 atoms): 43 s on one H100."]}